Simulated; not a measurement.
{"formula": "Lu4PdGa12", "space_group": "Im-3m", "property": "relaxed structure and formation energy", "method": {"name": "r²SCAN", "program": "dft", "known_error": "On alloys and other crystals with few anions or none in our tests, it missed measured formation enthalpies by 0.05 eV per atom and volumes by 1.5% on average. Its competing phases and elements may have used any of our builds. Put on one zero, their energies agreed within 0.13 meV per atom in nine of ten, but about one magnetic run in fifty ended in another state."}, "notes": ["A learned potential took the relaxation's first steps, and DFT finished it. No distortion of lower symmetry was looked for, except any that an order of spins or orbitals brings, so the crystal may be unstable against one.", "The hull is built from a list of measured and predicted phases of these elements, in the same method. Most of those were relaxed by a learned potential and then loosely by DFT, which in a few left the potential's cell as it was.", "In our tests the cohesive energies of 22 transition metals missed by 0.4 eV per atom on average, and a compound carries its elements' errors in proportion.", "The states at the Fermi level are averaged over about 0.1 eV.", "A label such as Ga1 counts that element's sites, in the structure's order.", "The formation energy is relative to hcp Lu (ferromagnetic in r²SCAN, unlike the real metal; the moments lower that metal by about 25 meV per Lu atom), fcc Pd (ferromagnetic in r²SCAN, unlike the real metal; the moments lower that metal by about 10 meV per Pd atom) and α-Ga.", "Our list of phases has no other structure of this formula, so none was compared."], "structure": {"cell": {"a": 8.456}, "sites": [["Lu", "8c", 0.25, 0.25, 0.25], ["Pd", "2a", 0, 0, 0], ["Ga", "12d", 0.25, 0, 0.5], ["Ga", "12e", 0.2969, 0, 0]], "relaxed_in": "r²SCAN", "before_relaxation": {"source": "a calculated one from the Materials Project", "space_group": "Im-3m", "cell": {"a": 8.454}, "sites": [["Lu", "8c", 0.25, 0.25, 0.25], ["Pd", "2a", 0, 0, 0], ["Ga", "12d", 0.25, 0, 0.5], ["Ga", "12e", 0.297, 0, 0]]}}, "values": {"formation_energy_eV_per_atom": -0.577, "energy_above_hull_meV_per_atom": 0, "cohesive_energy_eV_per_atom": 3.84, "band_gap_eV": 0.0, "states_at_fermi_level_per_eV_per_atom": 0.16, "unenhanced_sommerfeld_coefficient_mJ_per_K2_per_mol_of_atoms": 0.37, "density_g_per_cm3": 9.02, "volume_Å3_per_atom": 17.79, "magnetic_order": "none", "dimensions_of_bonding": 3, "is_polar": false, "nearest_neighbours_Å": {"Pd–Ga": 2.51, "Ga–Ga": 2.72, "Lu–Ga": 2.99}, "neighbours": {"Lu": "12 Ga (6 at 2.99 and 6 at 3.02 Å) [cuboctahedron]", "Pd": "6 Ga at 2.51 Å [octahedron]", "Ga1": "8 Ga (4 at 2.72 and 4 at 2.99 Å) and 4 Lu at 2.99 Å [cuboctahedron]", "Ga2": "1 Pd at 2.51 Å, 4 Ga at 2.72 Å and 4 Lu at 3.02 Å"}, "shortest_distances_of_other_pairs_Å": {"Lu–Pd": 3.66}, "lowest_mixture_of_other_formulas": [{"formula": "LuGa3", "space_group": "Pm-3m", "share_of_atoms": 0.588, "formation_energy_eV_per_atom": -0.503, "structure_is_from": "the Materials Project"}, {"formula": "Lu3Pd2Ga9", "space_group": "Immm", "share_of_atoms": 0.412, "formation_energy_eV_per_atom": -0.64, "structure_is_from": "the Materials Project"}], "energy_above_that_mixture_meV_per_atom": -17}, "notes_on_the_results": {"notes": ["The relaxed crystal is itself among the listed phases, one from the Materials Project, and the Materials Project or the COD lists a sample in its space group.", "No moments survive from a start with parallel spins."]}, "run_times": {"relaxation_and_ground_state": ["r²SCAN single point, 4 runs (17 atoms): from 10 s (5×5×5 k-mesh, light settings) to 17 s (7×7×7 k-mesh) on 4 vCPUs (AMD EPYC), summing to 60 s.", "r²SCAN relaxation (17 atoms, 5×5×5 k-mesh, 4 steps): 8 s on 16 vCPUs (AMD EPYC).", "r²SCAN single point with band energies (17 atoms, 6×6×6 k-mesh, bands at 47 k-points): 13 s on 16 vCPUs (AMD EPYC).", "Together these used 9.6 vCPU-minutes."]}}